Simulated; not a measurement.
{"formula": "YGaBr", "space_group": "P-3m1", "property": "plasma frequency and Fermi velocity", "method": {"name": "r²SCAN+rVV10", "program": "The DFT code and BoltzTraP2 26.3.1", "known_error": "In our tests on 28 metals, its plasma frequencies missed the measured ones by 13% in the median and were mostly too high, most of all in the magnets Fe and FeSn, at 1.7 and 2.6 times the measured."}, "notes": ["BoltzTraP2 interpolated the bands from 362 irreducible k-points. The sums over the Fermi surface are at 300 K, without spin–orbit coupling. The plasma frequency is Drude's, unscreened. All electrons are taken to have one mean free path λ, which isn't calculated. Correlations that make electrons heavier are left out."], "caution": "Some of these results are doubtful; see the notes after them.", "values": {"plasma_frequency_eV": 1.12, "rms_fermi_velocity_1e5_m_per_s": 2.54, "resistivity_times_mean_free_path_1e-16_ohm_m2": 105, "lowest_plasma_frequency_eV": 0.57, "highest_plasma_frequency_eV": 1.32, "resistivity_times_mean_free_path_along_best_axis_1e-16_ohm_m2": 78.5, "resistivity_times_mean_free_path_along_worst_axis_1e-16_ohm_m2": 314}, "structure": {"cell": {"a": 4.083, "c": 10.683}, "sites": [["Y", "2c", 0, 0, 0.1913], ["Ga", "2d", "1/3", "2/3", 0.0315], ["Br", "2d", "1/3", "2/3", 0.644]], "relaxed_in": "r²SCAN+rVV10", "starting_structure": "a calculated one, made by putting other elements into a structure from the Materials Project or the Crystallography Open Database and relaxing it with the learned potential PET-OMat"}, "ground_state": {"method": "r²SCAN+rVV10", "program": "dft", "energy_above_hull_meV_per_atom": 0, "magnetic_order": "none"}, "notes_on_the_results": {"notes": ["The plasma frequency is 1.32 eV in the ab plane and 0.57 along c, with a root mean square of 1.12. On their own k-mesh, these sums have 0.19 states per eV and atom at the Fermi level.", "The resistivity times λ is 78.5 × 10⁻¹⁶ Ω m² in the ab plane and 314 along c, with a harmonic mean of 105.", "In this method it has few carriers, whose number rests on a slight overlap of the bands, so these figures are only rough."]}, "run_times": {"this_property": ["r²SCAN+rVV10 single point with band energies (6 atoms, 400 k-points, bands at 69 k-points): 6 s on 4 vCPUs (AMD EPYC).", "r²SCAN+rVV10 single point with band energies, 4 runs (6 atoms, 400 k-points): from 5 s (bands at 362 k-points) to 10 s (bands at 320 k-points) on 16 vCPUs (Intel Xeon), summing to 33 s.", "BoltzTraP2, band interpolation and Boltzmann transport, 3 runs (6 atoms, 4 bands): from 2 s (69 irreducible k-points) to 3 s (362 irreducible k-points) on 4 vCPUs (AMD EPYC), summing to 7 s.", "Together these used 9.7 vCPU-minutes."]}}